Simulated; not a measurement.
{"series": "Capture at the (-2/-3) level of P on a cation's site, in several hosts", "what_changes": "the host", "about": "These values are gathered from the members' own records, and the series may have further members that aren't given here. A pair of members is compared in the methods that have both. The methods disagree on it if two put it in opposite orders, each by more than any stated margin, and it's otherwise too close to tell if one is within that margin. Signs are counted likewise. A percentage is null where the mean size is within the margin. Agreement between methods doesn't show that they're right.", "quantities": [{"quantity": "the level above the valence band, in eV", "methods_and_checks": ["DFT, in supercells of 120 to 224 sites, with the screened hybrid HSE06, r²SCAN with 1/ε∞ of exact exchange (DD-r²SCAN), the middle-range hybrid HISS and plain r²SCAN. Each has its own band edges and its own curves, along the line between the two charges' minima. A small v is a vacancy. HSE06's levels passed their lab check, missing 55 measured ones, mostly in Si, Ge and GaN, by 0.13 eV on average (10% of the gap), while HISS's and r²SCAN's failed it. HSE06's differences within a host missed by 0.14 eV, nearly their own mean size, its only three in oxides were about 0.4 eV too shallow, and no gate oxide or silicon nitride was checked."], "members": [{"member": "P_Si in β-Si₃N₄", "note": "-2 is never the stable charge. Its own record has further notes. In P_Si(-2), P has left its site. In P_Si(-3), P has left its site.", "HSE06": 4.68, "DD-r²SCAN": 5.32, "HISS": 5.28, "r²SCAN": 4.08}, {"member": "P_Si in orthorhombic Si₂N₂O", "note": "-2 is never the stable charge. Its own record has further notes. In P_Si(-2), P has left its site. In P_Si(-3), P has left its site.", "HSE06": 5.59, "DD-r²SCAN": 6.66, "HISS": 6.29, "r²SCAN": 4.97}, {"member": "P_Si in hafnon, HfSiO₄", "note": "-2 is never the stable charge. Its own record has further notes. In P_Si(-3), P has left its site.", "HSE06": 5.8, "DD-r²SCAN": 6.69, "HISS": 6.6, "r²SCAN": 5.02}, {"member": "P_Al in α-Al₂O₃", "note": "-3 is never the stable charge. Its own record has further notes.", "HSE06": 7.25, "DD-r²SCAN": 8.18, "HISS": 7.84, "r²SCAN": 6.45}], "agreement": {"margin": 0.03, "all methods": {"on_each_member's_sign": {"agree": 4, "disagree": 0}, "on_each_pair's_order": {"agree": 5, "disagree": 0, "too_close_to_tell": 1}}, "DD-r²SCAN against HSE06": {"on_each_member's_sign": {"agree": 4, "disagree": 0}, "on_each_pair's_order": {"agree": 5, "disagree": 0, "too_close_to_tell": 1}, "mean_difference": 0.883, "mean_absolute_difference_as_percent_of_the_mean_size": 15.1, "mean_absolute_difference_in_changes_between_members_as_percent_of_their_mean_size": 16.8}, "HISS against HSE06": {"on_each_member's_sign": {"agree": 4, "disagree": 0}, "on_each_pair's_order": {"agree": 6, "disagree": 0}, "mean_difference": 0.673, "mean_absolute_difference_as_percent_of_the_mean_size": 11.5, "mean_absolute_difference_in_changes_between_members_as_percent_of_their_mean_size": 9.2}, "r²SCAN against HSE06": {"on_each_member's_sign": {"agree": 4, "disagree": 0}, "on_each_pair's_order": {"agree": 6, "disagree": 0}, "mean_difference": -0.7, "mean_absolute_difference_as_percent_of_the_mean_size": 12.0, "mean_absolute_difference_in_changes_between_members_as_percent_of_their_mean_size": 9.6}}}, {"quantity": "the mean of the two charges' relaxation energies, in eV", "methods_and_checks": ["DFT, in supercells of 120 to 224 sites, with the screened hybrid HSE06, r²SCAN with 1/ε∞ of exact exchange (DD-r²SCAN), the middle-range hybrid HISS and plain r²SCAN. Each has its own band edges and its own curves, along the line between the two charges' minima. A small v is a vacancy. These missed their lab check: 20 in HSE06, mostly in GaN, were too large by 0.17 eV on average (53% of their mean), as an offset and not a factor, though changes within a host were good to 28%."], "members": [{"member": "P_Si in β-Si₃N₄", "note": "-2 is never the stable charge. Its own record has further notes. In P_Si(-2), P has left its site. In P_Si(-3), P has left its site.", "HSE06": 1.32, "DD-r²SCAN": 1.37, "HISS": 1.39, "r²SCAN": 1.28}, {"member": "P_Si in orthorhombic Si₂N₂O", "note": "-2 is never the stable charge. Its own record has further notes. In P_Si(-2), P has left its site. In P_Si(-3), P has left its site.", "HSE06": 1.13, "DD-r²SCAN": 1.04, "HISS": 1.05, "r²SCAN": 1.11}, {"member": "P_Si in hafnon, HfSiO₄", "note": "-2 is never the stable charge. Its own record has further notes. In P_Si(-3), P has left its site.", "HSE06": 2.09, "DD-r²SCAN": 2.23, "HISS": 2.3, "r²SCAN": 1.92}, {"member": "P_Al in α-Al₂O₃", "note": "-3 is never the stable charge. Its own record has further notes. HSE06's and r²SCAN's rest on an extended curve.", "HSE06": 2.28, "DD-r²SCAN": 2.41, "HISS": 2.42, "r²SCAN": 2.2}], "agreement": {"margin": 0.03, "all methods": {"on_each_member's_sign": {"agree": 4, "disagree": 0}, "on_each_pair's_order": {"agree": 6, "disagree": 0}}, "DD-r²SCAN against HSE06": {"on_each_member's_sign": {"agree": 4, "disagree": 0}, "on_each_pair's_order": {"agree": 6, "disagree": 0}, "mean_difference": 0.0575, "mean_absolute_difference_as_percent_of_the_mean_size": 6.0, "mean_absolute_difference_in_changes_between_members_as_percent_of_their_mean_size": 18.2}, "HISS against HSE06": {"on_each_member's_sign": {"agree": 4, "disagree": 0}, "on_each_pair's_order": {"agree": 6, "disagree": 0}, "mean_difference": 0.085, "mean_absolute_difference_as_percent_of_the_mean_size": 7.3, "mean_absolute_difference_in_changes_between_members_as_percent_of_their_mean_size": 22.3}, "r²SCAN against HSE06": {"on_each_member's_sign": {"agree": 4, "disagree": 0}, "on_each_pair's_order": {"agree": 6, "disagree": 0}, "mean_difference": -0.0775, "mean_absolute_difference_as_percent_of_the_mean_size": 4.5, "mean_absolute_difference_in_changes_between_members_as_percent_of_their_mean_size": 11.6}}}, {"quantity": "the classical barrier to capturing an electron, in eV, where the level is in the gap and the curves give one under 2.5", "methods_and_checks": ["DFT, in supercells of 120 to 224 sites, with the screened hybrid HSE06, r²SCAN with 1/ε∞ of exact exchange (DD-r²SCAN), the middle-range hybrid HISS and plain r²SCAN. Each has its own band edges and its own curves, along the line between the two charges' minima. A small v is a vacancy. These missed their lab check: half of 16 in HSE06 were 0.12 to 2.3 eV where the measured activation energy is under 0.09, so a high one doesn't show that the real capture is slow."], "members": [{"member": "P_Si in β-Si₃N₄", "note": "-2 is never the stable charge. Its own record has further notes. In P_Si(-2), P has left its site. In P_Si(-3), P has left its site.", "HSE06": 0.01, "DD-r²SCAN": 0.02, "HISS": 0.0, "r²SCAN": 0.03}, {"member": "P_Si in orthorhombic Si₂N₂O", "note": "-2 is never the stable charge. Its own record has further notes. In P_Si(-2), P has left its site. In P_Si(-3), P has left its site.", "HSE06": 0.0, "DD-r²SCAN": 0.02, "HISS": 0.0, "r²SCAN": 0.05}, {"member": "P_Si in hafnon, HfSiO₄", "note": "-2 is never the stable charge. Its own record has further notes. In P_Si(-3), P has left its site.", "DD-r²SCAN": 0.07}, {"member": "P_Al in α-Al₂O₃", "note": "-3 is never the stable charge. Its own record has further notes. DD-r²SCAN's and HISS's rest on an extended curve.", "DD-r²SCAN": 0.04}]}]}